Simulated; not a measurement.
{"formula": "La2ScNiRh2Sn3", "space_group": "Amm2", "property": "electric field gradients and quadrupole couplings", "method": {"name": "r²SCAN", "program": "our DFT code", "known_error": "In our tests on 74 crystals, 83 quadrupole couplings of various elements lay typically 10% from the measured ones, and within 25% four times in five, though small ones can be far off."}, "notes": ["The gradients are for atoms at rest. Vzz is the tensor's principal value of largest size. A coupling is the size of eQVzz/h, for the isotope's tabulated quadrupole moment Q (Stone, IAEA, INDC(NDS)-0833, 2021). A site's number counts its element's sites in the structure's order.", "Spin–orbit coupling is left out, which can move the gradients at and beside Sn. In our tests it moved some heavy elements' by next to nothing, and Bi's in Bi₂Se₃ by over half.", "The gradient at Ni is less sure than the known error says. In our repeats of gradients over 0.3 × 10²¹ V/m² that passed our other checks, our DFT code's and VASP's sizes differed by over a quarter at 17 of 48 sites of Ni and 12 of 44 of Ir, against 4% of all others."], "caution": "Some of these results are doubtful; see the notes after them.", "structure": {"cell": {"a": 3.999, "b": 12.998, "c": 7.393}, "sites": [["La", "4d", 0, 0.2076, 0], ["Sc", "2a", 0, 0, 0.3833], ["Ni", "2a", 0, 0, 0.7757], ["Rh", "4e", 0.5, 0.1577, 0.2904], ["Sn", "2b", 0.5, 0, 0.0404], ["Sn", "4e", 0.5, 0.1172, 0.6594]], "relaxed_in": "r²SCAN", "starting_structure": "a calculated one from the Open Quantum Materials Database"}, "values": {"sites": {"La": {"Vzz_1e21_V_per_m2": 7.75, "asymmetry": 0.96, "isotope": "139La", "quadrupole_coupling_size_MHz": 38.6, "highest_NQR_line_MHz": 7.46}, "Sc": {"Vzz_1e21_V_per_m2": 1.48, "asymmetry": 0.39, "Vzz_axis": "along c (towards a neighbouring Ni)", "isotope": "45Sc", "quadrupole_coupling_size_MHz": 7.85, "highest_NQR_line_MHz": 1.66}, "Ni": {"Vzz_1e21_V_per_m2": 2.01, "asymmetry": 0.33, "isotope": "61Ni", "quadrupole_coupling_size_MHz": 7.86, "highest_NQR_line_MHz": 4.0}, "Rh": {"Vzz_1e21_V_per_m2": 15.2, "asymmetry": 0.17}, "Sn1": {"Vzz_1e21_V_per_m2": -12.1, "asymmetry": 0.83}, "Sn2": {"Vzz_1e21_V_per_m2": 7.7, "asymmetry": 0.4}}}, "ground_state": {"method": "r²SCAN", "program": "our DFT code", "energy_above_hull_meV_per_atom": 71, "magnetic_order": "none"}, "notes_on_the_results": {"notes": ["At La, Ni, Rh, Sn1 and Sn2, a coarser mesh of k-points may change the gradient by up to a quarter, or by 0.04 × 10²¹ V/m² where it is small.", "Where the asymmetry is near 1, Vzz's sign and axis say little."]}, "run_times": {"this_property": ["Our DFT code, r²SCAN single point with electric field gradients, 2 runs (9 atoms): 30 s (1,040 k-points) and 40 s (2,112 k-points) on 16 vCPUs (AMD EPYC)."]}}